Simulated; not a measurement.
{"formula": "CaCo4B4", "space_group": "P4_2/n", "property": "electric field gradients and quadrupole couplings", "method": {"name": "r²SCAN", "program": "dft", "known_error": "In our tests on 74 crystals, none a known magnet or with a U, 83 quadrupole couplings lay typically 10% from the measured ones, but small ones can be far off, and in four salts with nearly degenerate d orbitals Fe's Mössbauer splittings were mostly 1.6 to 3 times too large."}, "notes": ["The gradients are for atoms at rest. Vzz is the tensor's principal value of largest size. A coupling is the size of eQVzz/h, for the isotope's tabulated quadrupole moment Q (Stone, IAEA, INDC(NDS)-0833, 2021)."], "caution": "Some of these results are doubtful; see the notes after them.", "values": {"sites": {"Ca": {"Vzz_1e21_V_per_m2": 5.17, "asymmetry": 0.04, "isotope": "43Ca", "quadrupole_coupling_size_MHz": 5.1, "highest_NQR_line_MHz": 1.09}, "Co": {"Vzz_1e21_V_per_m2": 1.71, "asymmetry": 0.59, "isotope": "59Co", "quadrupole_coupling_size_MHz": 17.4, "highest_NQR_line_MHz": 3.59}, "B": {"Vzz_1e21_V_per_m2": 1.33, "asymmetry": 0.49, "Vzz_axis": "at right angles to c", "isotope": "11B", "quadrupole_coupling_size_MHz": 1.3, "highest_NQR_line_MHz": 0.677}}}, "structure": {"origin_choice": 2, "cell": {"a": 6.902, "c": 3.782}, "sites": [["Ca", "2a", 0.25, 0.25, 0.25], ["Co", "8g", 0.115, 0.6305, 0.1403], ["B", "8g", 0.0537, 0.9149, 0.1441]], "relaxed_in": "r²SCAN", "starting_structure": "a calculated one from the Open Quantum Materials Database"}, "ground_state": {"method": "r²SCAN", "program": "dft", "energy_above_hull_meV_per_atom": 0, "magnetic_order": "ferromagnetic"}, "notes_on_the_results": {"notes": ["By Löwdin's projections, B's p orbital along the axis of Vzz holds 0.81 electrons, and the two across it 0.94 each on average. These counts move charge from anions to cations, so they compare only between sites with like neighbours, and to about 0.03 electron. In our tests an imbalance of under 0.2 electron followed the gradient poorly.", "At Ca and Co, a coarser mesh of k-points may change the gradient by up to a quarter, or by 0.04 × 10²¹ V/m² where it is small.", "The gradients are those of the magnetic state, whose order, uneven filling of the orbitals or slight distortion can give a site a gradient or an asymmetry that the structure's symmetry forbids. Where it makes a site's atoms differ, the largest is given. Vzz runs from +1.49 to +1.71 at Co. An NQR line leaves out the hyperfine field of that order, which would split it.", "The remaining notes are on the crystal's structure and ground state.", "DFT often gives a metal weak moments that the real one lacks, so this one's may not be real.", "In its magnetic order, a distortion shifts atoms by up to 0.02 Å, which is averaged out in the structure that is given."]}, "run_times": {"this_property": ["r²SCAN single point with electric field gradients, 2 runs (18 atoms, spin-polarised): 85 s (450 k-points) and 2.5 min (1,078 k-points) on 16 vCPUs.", "r²SCAN single point (18 atoms, 450 k-points, spin-polarised): 84 s on 16 vCPUs (AMD EPYC).", "Together these used 86 vCPU-minutes."]}}